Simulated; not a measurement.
{"formula": "Ca2Ru2Zn", "space_group": "Immm", "property": "plasma frequency and Fermi velocity", "method": {"name": "r²SCAN", "program": "The DFT code and BoltzTraP2 26.3.1", "known_error": "In our tests on 28 metals, its plasma frequencies missed the measured ones by 13% in the median and were mostly too high, most of all in the magnets Fe and FeSn, at 1.7 and 2.6 times the measured."}, "notes": ["BoltzTraP2 interpolated the bands from 308 irreducible k-points. The sums over the Fermi surface are at 300 K, without spin–orbit coupling. The plasma frequency is Drude's, unscreened. All electrons are taken to have one mean free path λ, which isn't calculated. Correlations that make electrons heavier are left out."], "structure": {"cell": {"a": 4.526, "b": 4.876, "c": 9.332}, "sites": [["Ca", "4i", 0, 0, 0.3044], ["Ru", "4g", 0, 0.2585, 0], ["Zn", "2b", 0, 0.5, 0.5]], "relaxed_in": "r²SCAN", "starting_structure": "a calculated one from the Alexandria database"}, "values": {"plasma_frequency_eV": 5.04, "rms_fermi_velocity_1e5_m_per_s": 7.37, "resistivity_times_mean_free_path_1e-16_ohm_m2": 15.4, "lowest_plasma_frequency_eV": 2.32, "highest_plasma_frequency_eV": 7.61, "resistivity_times_mean_free_path_along_best_axis_1e-16_ohm_m2": 7.54, "resistivity_times_mean_free_path_along_worst_axis_1e-16_ohm_m2": 58.9}, "ground_state": {"method": "r²SCAN", "program": "dft", "energy_above_hull_meV_per_atom": 9, "magnetic_order": "none"}, "notes_on_the_results": {"notes": ["The plasma frequency is 7.61 eV along b, 3.59 along a and 2.32 along c, with a root mean square of 5.04. On their own k-mesh, these sums have 0.37 states per eV and atom at the Fermi level.", "The resistivity times λ is 7.54 × 10⁻¹⁶ Ω m² along b, 22.1 along a and 58.9 along c, with a harmonic mean of 15.4."]}, "run_times": {"this_property": ["r²SCAN single point with band energies, 3 runs (5 atoms, 432 k-points): from 12 s (bands at 129 k-points) to 21 s (bands at 320 k-points) on 4 vCPUs (AMD EPYC), summing to 50 s.", "BoltzTraP2, band interpolation and Boltzmann transport, 2 runs (5 atoms, 7 bands): 12 s (129 irreducible k-points) and 12 s (308 irreducible k-points) on 4 vCPUs (AMD EPYC).", "Together these used 4.9 vCPU-minutes."]}}